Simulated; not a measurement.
{"formula": "LiTlNpCl6", "space_group": "P-31c", "property": "orbital make-up of the electronic states", "method": {"name": "r²SCAN+U (U = 1 eV on Np), with Löwdin's projections of the states", "program": "dft", "known_error": "We haven't tested it with a U on an f shell, and without a U another choice of orbitals often changes a share by 10 to 60% of itself, and typically moves a centre by 0.1 eV, or by 0.3 for an early metal's d and 0.7 for a metal's p."}, "notes": ["The DFT code projects the states on free atoms' orbitals, made orthogonal by Löwdin's method, and our own script averages over energy, so counts and shares are approximate.", "A shell's centre is the mean energy of the middle 80% of its filled states, over all its element's atoms, and its marks are the means around their 10% and 90% points. Its count includes its share of the bonds, so a formally empty shell has one too.", "Energies are from the valence-band top, and states are counted down to −12 eV, or −17 for Tl 6s, Tl 6p, Np 6d and Cl 3p. A shell may have gaps between its marks, so its centre is a mean and needn't be a level. Weight in a distant band can pull a mark far out, and the centre too.", "The U lowers the filled states of the shell that it acts on and raises the empty ones, so these figures depend on its size.", "In reality the 5f states of Np are much changed by spin–orbit coupling and by correlation, which are left out, so their figures are only a rough guide.", "The shares of the highest filled and the lowest empty state are means over any states that are degenerate with them. Those within 0.3 eV can differ, since a flatter band nearby can outweigh that state.", "The rest of the states lies in shells that aren't named, such as most elements' outer s, or in no orbital, as between the atoms. Most metals' empty p shells aren't projected on, so their neighbours' counts and shares take in part of that weight.", "The d shell of Np is wide enough to take in part of the neighbours' states, so its weight in the filled states can be too high.", "These states are calculated without spin–orbit coupling, which would split Tl 6p.", "The remaining notes are on the crystal's structure and ground state.", "The ground state's moments on neptunium are the spins alone, without the orbital moments that spin–orbit coupling brings. The real moments on neptunium, and their order, may be quite different, or they may vanish.", "With spin–orbit coupling a gap in r²SCAN+U is usually too narrow, so it needn't be nearer the real one than the gap without.", "r²SCAN+U can choose the wrong magnetic order, or give one to a crystal that really has none."], "caution": "The crystal's structure or ground state is in some doubt; see the notes after the results.", "values": {"filled_shells": {"Tl 6s": {"electrons_per_atom": 2.0, "centre_eV": -2.71, "lower_mark_eV": -4.0, "upper_mark_eV": -0.3}, "Tl 6p": {"electrons_per_atom": 0.6, "centre_eV": null, "lower_mark_eV": null, "upper_mark_eV": -1.2}, "Np 6d": {"electrons_per_atom": 2.1, "centre_eV": null, "lower_mark_eV": null, "upper_mark_eV": -1.6}, "Np 5f": {"electrons_per_atom": 3.8, "centre_eV": -0.91, "lower_mark_eV": -1.9, "upper_mark_eV": -0.2}, "Cl 3p": {"electrons_per_atom": 5.4, "centre_eV": -1.74, "lower_mark_eV": -2.9, "upper_mark_eV": -0.8}}, "shares_within_0.3_eV_of_the_valence_band_top_percent": {"Cl 3p": 45, "Np 5f": 44, "Tl 6s": 9, "the rest": 1}, "shares_within_0.3_eV_of_the_conduction_band_bottom_percent": {"Np 5f": 85, "Cl 3p": 13, "the rest": 2}, "shares_of_the_highest_filled_state_percent": {"Cl 3p": 53, "Np 5f": 27, "Tl 6s": 18, "Np 6d": 1, "the rest": 1}, "shares_of_the_lowest_empty_state_percent": {"Np 5f": 87, "Cl 3p": 10, "Tl 6p": 1, "the rest": 2}, "other_spins_edge_below_the_valence_band_top_eV": 0.05, "other_spins_edge_above_the_conduction_band_bottom_eV": 0.69, "top_and_bottom_have_opposite_spins": false}, "structure": {"cell": {"a": 6.742, "c": 14.094}, "sites": [["Li", "2c", "1/3", "2/3", 0.25], ["Tl", "2b", 0, 0, 0], ["Np", "2d", "2/3", "1/3", 0.25], ["Cl", "12i", -0.0027, 0.3649, 0.6448]], "relaxed_in": "r²SCAN+U (U = 1 eV on Np)", "starting_structure": "a calculated one from the Alexandria database"}, "ground_state": {"method": "r²SCAN+U", "program": "dft", "energy_above_hull_meV_per_atom": 1, "magnetic_order": "ferromagnetic", "kind_of_order_is_decided_in_this_method": false}, "notes_on_the_results": {"notes": ["Part of Tl 6p lies far down, among the s bands, which pull its lower mark down to −13.9 eV, and can pull its centre too, which comes out at −4.40 eV, so neither is given as a value.", "Part of Np 6d lies far down, among the s bands, which pull its lower mark down to −14.0 eV, and can pull its centre too, which comes out at −4.58 eV, so neither is given as a value.", "The remaining notes are on the crystal's structure and ground state.", "The magnetic order is undecided, since the lowest states are too close to rank with confidence.", "The gap depends on the order: in r²SCAN+U and on the same k-points, another state, with opposed spins and no net moment, has a gap that is 0.06 eV wider.", "The electrons with a U may settle in several states, and this is the lowest that a search found in this cell."]}, "run_times": {"this_property": ["r²SCAN+U single point with density of states (18 atoms, 75 k-points, 400-point k-mesh for the density of states, spin-polarised): 78 s on 16 vCPUs (Intel Xeon)."]}}